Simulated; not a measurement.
{"formula": "SrPt3Sn2", "space_group": "P6/mmm", "property": "band gap", "method": {"name": "HSE06, without phonons or spin–orbit coupling", "program": "dft", "known_error": "In our tests HSE06 closed several narrow gaps, of up to 0.3 eV, and an optical one of 0.75 eV. A zero can also be false where the real crystal has a lower symmetry."}, "values": {"band_gap_eV": 0.0, "band_gap_with_spin_orbit_eV": null}, "structure": {"cell": {"a": 5.927, "c": 4.199}, "sites": [["Sr", "1a", 0, 0, 0], ["Pt", "3g", 0.5, 0, 0.5], ["Sn", "2c", "1/3", "2/3", 0]], "relaxed_in": "r²SCAN", "starting_structure": "a calculated one from the Alexandria database"}, "ground_state": {"method": "r²SCAN", "program": "dft", "energy_above_hull_meV_per_atom": 125, "band_gap_eV": 0.0, "band_gap_with_spin_orbit_eV": 0.0, "magnetic_order": "none"}, "notes_on_the_results": {"notes": ["HSE06 with spin–orbit coupling wasn't run, since so plain a metal would have no gap with it either."]}, "run_times": {"this_property": ["HSE06 single point with band energies (6 atoms, 175 k-points, bands at 8 k-points): 55 s on 16 vCPUs (Intel Xeon)."]}}